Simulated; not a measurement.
{"formula": "NaSbS2", "space_group": "C2/c", "property": "point defect", "of": {"defect": "Mg on Na's site"}, "method": {"name": "HSE06 supercell at one k-point, with the atoms held where r²SCAN left them after a search in PBEsol, and corrected for its size", "program": "VASP 6.6.1, with our DFT code for the band gap and the permittivities, and pydefect 0.10.1 for the correction", "known_error": "Twenty donors' levels were 0.13 eV from measured ones on average, but the eight deeper than 0.1 eV were 0.3 off and the worst 1.2."}, "notes": ["Charges from +1 to −1 were calculated, in a supercell of 48 atoms whose images lie 10.8 Å apart. There, at one mean-value k-point, away from Γ, VASP relaxed eleven defect structures with PBEsol, and then, with r²SCAN, the best at each charge that the defect held. A relaxation stops, often at its first step in the second functional, once it is predicted to gain under 4 meV more in the first or 8 meV in the second, and that gain is counted. One that runs out of steps may have up to 50 meV left. The size correction (after Kumagai and Oba) uses a static permittivity of 9 to 54 by axis.", "This Mg has its usual valence at a charge of +1, so at −1 the last electrons may be trapped on the host's atoms beside it, or lie in its own 3s shell. Only the nearest neighbours are listed, so longer bonds may be left out.", "The remaining notes are on the crystal's structure and ground state.", "The gap in r²SCAN is typically 20 to 30% too narrow, by our tests."], "caution": "Some of these results are doubtful; see the notes after them.", "structure": {"cell": {"a": 8.285, "b": 8.328, "c": 6.863, "beta": 124.58}, "sites": [["Na", "4e", 0, 0.1343, 0.25], ["Sb", "4e", 0, 0.6015, 0.25], ["S", "8f", 0.2213, 0.4114, 0.2407]], "relaxed_in": "r²SCAN", "starting_structure": "a measured one from the Crystallography Open Database"}, "values": {"host_band_gap_eV": 1.57, "stable_charges": null, "transition_levels": [{"charges": "+1/-1", "above_valence_band_eV": null, "below_conduction_band_eV": null}]}, "ground_state": {"method": "r²SCAN", "program": "our DFT code", "energy_above_hull_meV_per_atom": 0, "magnetic_order": "none"}, "notes_on_the_results": {"notes": ["VASP then ran HSE06 on two of the defect's structures and on the perfect cell, with the atoms held. Those are the states that were stable in r²SCAN or might become so, and the hybrid hasn't tested any other charge. The valence-band top is the perfect cell's highest level, moved by r²SCAN's step from its k-point to the true top, and the gap of 1.6 eV is HSE06's by our DFT code. These values leave out spin–orbit coupling, which narrows the ground state's gap by 0.05 eV.", "A carrier is widely spread in the hybrid. In so small a cell its exchange with itself and the size correction then make its level too deep, so that isn't settled.", "As the Fermi level rises through the gap, the defect's charge seems to go from +1 to −1. (+1/−1) isn't settled, and came out 1.38 eV above the valence-band top and 0.19 eV below the conduction-band bottom. It takes more than one electron at once (negative U), and there the charge 0 lies 0.17 eV higher by a hydrogen-like estimate.", "Counting from the valence-band top, the study from r²SCAN's energies, in the same gap, has (+1/−1) at 1.38 eV.", "At a charge of +1, it has 6 S at 2.68 to 2.74 Å, where Na had 6 S at 2.92 to 2.97 Å. At a charge of −1, it has 6 S at 2.60 to 3.04 Å, where Na had 6 S at 2.92 to 2.97 Å.", "At a charge of −1 a carrier has a wide orbital, which in so small a cell gains up to 0.11 eV too much by exchange with itself, so it may be bound that much less.", "At a charge of −1 at least one starting structure didn't settle, or rearranged the whole cell, and is left out. At a charge of −1 the extra electrons spread widely from each of the search's usual starting structures that settled in PBEsol, whose conduction band lies too low. So four distorted starting structures were relaxed again at a k-point where that band lies 0.65 eV higher. The lowest structure that kept those electrons localised is the best at that charge back at the usual k-point, but its distortion reaches too far for this cell. A DX centre isn't ruled out.", "The remaining notes are on the crystal's structure and ground state.", "The crystal's relaxation began in space group P-1 with 8 atoms in the primitive cell, and ended within 0.03 Å of the higher symmetry of space group C2/c."]}, "run_times": {"this_property": ["Our DFT code, r²SCAN single point, 2 runs (8 atoms): 5 s (4×4×4 k-mesh) and 21 s (240 k-points) on 4 vCPUs (Intel Xeon 6975P-C).", "Our DFT code, r²SCAN single point with band energies, 2 runs (8 atoms): 7 s (100 k-points, bands at 4 k-points) and 15 s (4×4×4 k-mesh, bands at 198 k-points) on 4 vCPUs (Intel Xeon 6975P-C).", "Our DFT code, HSE06 single point with band energies (8 atoms, 100 k-points, bands at 2 k-points): 1.7 min on 16 vCPUs (AMD EPYC).", "Our DFT code, r²SCAN DFPT Γ-point phonons, permittivity and Born charges with their ground state (8 atoms, 150 k-points, 448-point k-mesh for the density and further k-points of its own for the field's response): 2.0 min on 16 vCPUs (AMD EPYC).", "pydefect, finite-size charge corrections, 13 runs: 2 to 3 s each on 4 vCPUs (AMD EPYC), summing to 36 s.", "Its runs, timed or not, include those on the perfect crystal, and the semilocal search for the defect's structures."]}}